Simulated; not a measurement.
{"formula": "Sr2MgPd3Sb4", "space_group": "P-4m2", "property": "plasma frequency and Fermi velocity", "method": {"name": "r²SCAN", "program": "The DFT code and BoltzTraP2 26.3.1", "known_error": "In our tests on 28 metals, its plasma frequencies missed the measured ones by 13% in the median and were mostly too high, most of all in the magnets Fe and FeSn, at 1.7 and 2.6 times the measured."}, "notes": ["BoltzTraP2 interpolated the bands from 544 irreducible k-points. The sums over the Fermi surface are at 300 K, without spin–orbit coupling. The plasma frequency is Drude's, unscreened. All electrons are taken to have one mean free path λ, which isn't calculated. Correlations that make electrons heavier are left out."], "structure": {"cell": {"a": 4.607, "c": 11.438}, "sites": [["Sr", "2g", 0, 0.5, 0.2554], ["Mg", "1a", 0, 0, 0], ["Pd", "1b", 0.5, 0.5, 0], ["Pd", "2g", 0, 0.5, 0.6245], ["Sb", "1c", 0.5, 0.5, 0.5], ["Sb", "1d", 0, 0, 0.5], ["Sb", "2g", 0, 0.5, 0.858]], "relaxed_in": "r²SCAN", "starting_structure": "a calculated one from the Alexandria database"}, "values": {"plasma_frequency_eV": 3.38, "rms_fermi_velocity_1e5_m_per_s": 5.49, "resistivity_times_mean_free_path_1e-16_ohm_m2": 24.9, "lowest_plasma_frequency_eV": 2.35, "highest_plasma_frequency_eV": 3.78, "resistivity_times_mean_free_path_along_best_axis_1e-16_ohm_m2": 20.2, "resistivity_times_mean_free_path_along_worst_axis_1e-16_ohm_m2": 46.8}, "ground_state": {"method": "r²SCAN", "program": "dft", "energy_above_hull_meV_per_atom": 33, "magnetic_order": "none"}, "notes_on_the_results": {"notes": ["The plasma frequency is 3.78 eV in the ab plane and 2.35 along c, with a root mean square of 3.38. On their own k-mesh, these sums have 0.35 states per eV and atom at the Fermi level.", "The resistivity times λ is 20.2 × 10⁻¹⁶ Ω m² in the ab plane and 46.8 along c, with a harmonic mean of 24.9."]}, "run_times": {"this_property": ["r²SCAN single point with band energies (10 atoms, 196 k-points, bands at 40 k-points): 34 s on 4 vCPUs (AMD EPYC).", "r²SCAN single point with band energies, 6 runs (10 atoms, 196 k-points): from 16 s (bands at 225 k-points) to 42 s (bands at 320 k-points) on 16 vCPUs (AMD EPYC), summing to 3.2 min.", "BoltzTraP2, band interpolation and Boltzmann transport, 4 runs (10 atoms): from 6 s (6 bands, 40 irreducible k-points) to 8 s (7 bands, 544 irreducible k-points) on 4 vCPUs, summing to 29 s.", "Together these used 55 vCPU-minutes."]}}